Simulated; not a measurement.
{"formula": "CuReCl6", "space_group": "C2/m", "property": "magnetic ordering temperature, exchange couplings and magnons", "method": {"name": "r²SCAN linear response, with a classical Monte Carlo", "program": "The DFT code and UppASD 6.0.2"}, "notes": ["These values belong to the calculated collinear order, which may well not be the real one, and another order would have others.", "The spins are turned slightly, with all the electrons free to relax, and the energy is mapped on E = −Σ J e·e over pairs of unit vectors, so a positive J favours parallel spins.", "The Curie–Weiss temperature is much rougher than an ordering temperature, and can have the wrong sign where couplings compete.", "A coupling's neighbours are the number of such pairs that an atom of its first site has, on average.", "An element's sites are numbered as they come in the structure.", "The values leave out spin–orbit coupling.", "The remaining notes are on the crystal's structure and ground state.", "r²SCAN binds monovalent Cu in halides too weakly against divalent Cu and the metal, by 0.3 to 0.5 eV for each Cu atom in our tests against measurement. So it makes the real CuCl, CuBr and CuI unstable, and halides with less Cu too stable.", "Without a U, r²SCAN+rVV10 can turn an insulating oxide or halide with moments into a metal.", "The magnetic orders were compared without spin–orbit coupling, which is strong on Re, and can change which is lowest.", "r²SCAN+rVV10 can give a metal moments that are too large, or that the real one lacks, and can choose the wrong order."], "caution": "Some of these results are doubtful; see the notes after them.", "values": {"curie_temperature_K": 30, "mean_field_temperature_K": 86, "curie_weiss_temperature_K": -31, "model_keeps_the_order": true, "magnon_bandwidth_meV": 66, "spin_wave_stiffness_meV_Å2": 44, "exchange_stiffness_pJ_per_m": 0.19, "mean_spins_with_what_they_induce_μB": {"Cu": 0.73, "Re": 2.73}, "chief_couplings": [{"pair": "Cu–Re", "distance_Å": 3.0, "neighbours": 2, "spins": "opposed", "J_meV": -9.6}, {"pair": "Cu–Re", "distance_Å": 6.59, "neighbours": 4, "spins": "opposed", "J_meV": -0.39}, {"pair": "Cu–Cu", "distance_Å": 6.0, "neighbours": 2, "spins": "parallel", "J_meV": 0.45}, {"pair": "Re–Re", "distance_Å": 6.0, "neighbours": 2, "spins": "parallel", "J_meV": 1.1}]}, "structure": {"cell": {"a": 6.152, "b": 10.418, "c": 6.002, "beta": 83.42}, "sites": [["Cu", "2a", 0, 0, 0], ["Re", "2c", 0, 0, 0.5], ["Cl", "4i", 0.3271, 0, 0.2604], ["Cl", "8j", 0.1375, 0.1539, 0.7371]], "relaxed_in": "r²SCAN+rVV10", "starting_structure": "a calculated one from the Alexandria database"}, "ground_state": {"method": "r²SCAN+rVV10", "program": "dft", "energy_above_hull_meV_per_atom": 32, "magnetic_order": "ferrimagnetic", "kind_of_order_is_decided_in_this_method": false}, "notes_on_the_results": {"notes": ["An oxide or a halide without a gap is often a false metal, whose couplings can be far from the real crystal's.", "In this calculation it is a metal. The moment on Cl1 (0.14 μB) counts as induced, and not as a spin. Induced moments are by Hirshfeld's partitioning.", "All of one atom's couplings add up to: Cu +21.1, Re +23.2 meV. In such a sum each counts as positive where it favours this order. The model fades them out between 12 and 24 Å, and each sum is of the faded ones, though the chief couplings are given whole. In the model, parallel spins lie 21 meV per spin above this order, with the structure held.", "In the model this order is stable against every small turn, so no spiral, canting or other order lies lower.", "Pairs with the small moments of Cu carry 92% of the couplings. Such moments change their size as they turn, which the model leaves out, so the temperatures are rough. In a ferrimagnet the Curie–Weiss temperature describes only the susceptibility far above the transition, and says little about the transition itself.", "The magnons are from linear spin-wave theory without anisotropy. Their stiffness is the geometric mean of three principal values that run from 13 to 230 meV Å². The higher magnons would be broadened by the electrons' spin flips.", "The response is on a k-mesh of 240 points, with a smearing of 0.1 eV.", "A metal's distant couplings converge slowly. In our test on 142 metals of up to 16 atoms, by the force theorem, a k-mesh 1.5 times as fine, with the couplings faded out by 36 Å, changed the mean-field temperature by a median 1%. It changed those stiffnesses and magnon speeds that we would give as values by a median 3%, and one in ten by over 14%, and it reversed the order's stability against small turns in 9 of the metals.", "The remaining notes are on the crystal's structure and ground state.", "The magnetic order is undecided, since an order that lay near or below parallel spins in rougher runs has no final run on this structure.", "The gap depends on the magnetic order: on the k-points of the final runs in r²SCAN+rVV10, an order with opposed spins at +11.1 meV per Re has a gap of about 0.3 eV, where the given order has none."]}, "run_times": {"this_property": ["r²SCAN single point (16 atoms, 48 k-points, spin-polarised, light settings): 21 s on 16 vCPUs (Intel Xeon).", "r²SCAN single point with exchange couplings (16 atoms, 240 k-points, spin-polarised): 17 min on 16 vCPUs (Intel Xeon).", "UppASD, classical Heisenberg Monte Carlo temperature scan with the model's ground state and spin waves (4 spins and 1,208 couplings per cell, supercells of some thousands of spins): 4.7 min on 2 vCPUs (AMD EPYC).", "Together these used 4.9 vCPU-hours."]}}